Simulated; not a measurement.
{"formula": "Ag2Ta4O11", "space_group": "R-3c", "property": "point defect", "of": {"defect": "C on O's site", "site": ["O", "36f", 0.0347, 0.2768, 0.531]}, "method": {"name": "HSE06 supercell at one k-point, with the atoms held where r²SCAN left them after a search in PBEsol, and corrected for its size", "program": "VASP 6.6.1, with our DFT code for the band gap and the permittivities, and pydefect 0.10.1 for the correction"}, "notes": ["In such a compound of Ta, HSE06's gap may be too wide as well as too narrow, and the levels' depths err with it.", "The remaining notes are on the crystal's structure and ground state.", "r²SCAN puts Cu's and Ag's filled d levels too high, so such a compound's gap is typically 0.8 to 1.5 eV too narrow, and can close."], "caution": "Some of these results are doubtful; see the notes after them.", "structure": {"cell": {"a": 6.213, "c": 36.957}, "sites": [["Ag", "12c", 0, 0, 0.1707], ["Ta", "6b", 0, 0, 0], ["Ta", "18e", 0.3635, 0, 0.25], ["O", "12c", 0, 0, 0.0932], ["O", "18e", 0.752, 0, 0.25], ["O", "36f", 0.0347, 0.2768, 0.531]], "relaxed_in": "r²SCAN", "starting_structure": "a calculated one from the Materials Project"}, "values": {"host_band_gap_eV": 4.13, "stable_charges": [4, -2], "further_charges_may_be_stable": true, "transition_levels": [{"charges": "+4/-2", "above_valence_band_eV": 2.44, "below_conduction_band_eV": 1.69}]}, "ground_state": {"method": "r²SCAN", "program": "our DFT code", "energy_above_hull_meV_per_atom": 0, "magnetic_order": "none"}, "notes_on_the_results": {"notes": ["Charges from +4 to −2 were calculated, in a supercell of 102 atoms whose images lie 10.8 Å apart. There, at one mean-value k-point, away from Γ, VASP relaxed 27 defect structures with PBEsol, and then, with r²SCAN, the best at each charge that the defect held. A relaxation stops, often at its first step in the second functional, once it is predicted to gain under 4 meV more in the first or 8 meV in the second, and that gain is counted. One that runs out of steps may have up to 50 meV left. The size correction (after Kumagai and Oba) uses a static permittivity of 59 to 107 by axis. Of three sites it is on the one that is lowest at a charge of −2, by 0.51 and 0.92 eV in PBEsol. Its other charges were started only there, and on another site its levels may differ.", "VASP then ran HSE06 on seven of the defect's structures and on the perfect cell, with the atoms held. Those are the states that were stable in r²SCAN or might become so, and the hybrid hasn't tested any other charge. The valence-band top is the perfect cell's highest level, moved by r²SCAN's step from its k-point to the true top, and the gap of 4.1 eV is HSE06's by our DFT code. These values leave out spin–orbit coupling, which narrows the ground state's gap by 0.04 eV.", "As the Fermi level rises through the gap, the defect's charge goes from +4 to −2. (+4/−2) lies 2.44 eV above the valence-band top and 1.69 eV below the conduction-band bottom. It takes more than one electron at once (negative U), and there the charge +3 lies 0.22 eV higher, +2 lies 0.30 eV higher, +1 lies 1.52 eV higher, 0 lies 0.69 eV higher and −1 lies 0.19 eV higher.", "Counting from the valence-band top, the study from r²SCAN's energies, in the same gap, has (+4/−2) at 2.33 eV.", "At a charge of −2, it has 2 Ta at 1.97 Å and 2 Ag at 2.23 to 2.29 Å, where O had 2 Ta at 1.98 Å, and lies 0.4 Å off the site. At a charge of +4, it has 2 O at 1.32 Å, where O had 2 Ta at 1.98 Å (of which 2 Ta are now 2.84 to 3.29 Å away), and lies 2.0 Å off the site, and one Ag atom has moved 0.7 Å towards the defect's site.", "At a charge of +4, HSE06 leaves a force of 0.7 eV/Å, net of any in the perfect cell, on an atom, so that state might gain up to some tenths of an eV by relaxing.", "No charge more positive than +4 was calculated, though it may reach one, so a level may be missing. At a charge of +4 it has moved so far that it is really an interstitial beside a vacancy. Only the nearest neighbours are listed, so longer bonds may be left out."], "on_the_method": {"known_error": "Only two deep acceptors' levels were checked, which were 0.06 and 0.13 eV deeper than measured."}}, "run_times": {"this_property": ["Our DFT code, r²SCAN single point (34 atoms, 32 k-points): 22 s on 4 vCPUs (Intel Xeon Platinum 8259CL).", "Our DFT code, HSE06 single point with band energies (34 atoms, 32 k-points, bands at 2 k-points): 96 s on 16 vCPUs (AMD EPYC).", "Our DFT code, r²SCAN single point with band energies (34 atoms, 50 k-points, bands at 4 k-points): 31 s on 4 vCPUs (Intel Xeon Platinum 8124M).", "Our DFT code, r²SCAN DFPT Γ-point phonons, permittivity and Born charges with their ground state (34 atoms, 49 k-points, further k-points of its own for the field's response): 2.8 min on 16 vCPUs (AMD EPYC).", "pydefect, finite-size charge corrections, 35 runs: 2 to 3 s each on 4 vCPUs (AMD EPYC), summing to 76 s.", "Its runs, timed or not, include those on the perfect crystal, and the semilocal search for the defect's structures."]}}